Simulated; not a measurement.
{"formula": "BiCuIrO5", "space_group": "P-1", "property": "relaxed structure and formation energy", "method": {"name": "r²SCAN+U (U = 3 eV on Cu)", "program": "dft", "known_error": "On oxides, oxysalts and halides of mono- and divalent Cu in our tests, each left out of the fit of its elements' energies, it missed measured formation enthalpies by 0.02 eV per atom on average. Its competing phases and elements may have used any of our builds. Put on one zero, their energies agreed within 0.13 meV per atom in nine of ten, but about one magnetic run in fifty ended in another state."}, "notes": ["DFT took every step of the relaxation. No distortion of lower symmetry was looked for, except any that an order of spins or orbitals brings, so the crystal may be unstable against one.", "The values leave out spin–orbit coupling.", "The hull is built from a list of measured and predicted phases of these elements, in the same method. Most of those were relaxed by a learned potential and then loosely by DFT, which in a few left the potential's cell as it was.", "The energies of the metals with a U, and of O₂, F₂ and Cl₂, each have a shift that is fitted to measured formation enthalpies.", "The states at the Fermi level are averaged over about 0.1 eV.", "A label such as Ir1 counts that element's sites, in the structure's order.", "The formation energy is relative to rhombohedral Bi, Cu's fitted energy, fcc Ir and O₂'s fitted energy.", "Our list of phases has no other structure of this formula, so none was compared.", "The magnetic orders were compared without spin–orbit coupling, which is strong on Ir, and can change which is lowest.", "r²SCAN+U can choose the wrong magnetic order, or give one to a crystal that really has none.", "With a U, an order of the d orbitals can distort a crystal far more than it really does."], "caution": "Some of these results are doubtful; see the notes after them.", "structure": {"cell": {"a": 6.04, "b": 6.136, "c": 6.279, "alpha": 102.08, "beta": 117.78, "gamma": 100}, "sites": [["Bi", "2i", 0.1589, 0.4846, 0.8206], ["Cu", "2i", 0.3465, 0.9995, 0.6356], ["Ir", "1a", 0, 0, 0], ["Ir", "1h", 0.5, 0.5, 0.5], ["O", "2i", 0.0275, 0.9156, 0.2943], ["O", "2i", 0.177, 0.3356, 0.172], ["O", "2i", 0.2617, 0.6617, 0.5609], ["O", "2i", 0.3086, 0.9222, 0.0538], ["O", "2i", 0.4202, 0.3336, 0.7086]], "relaxed_in": "r²SCAN+U (U = 3 eV on Cu)", "before_relaxation": {"source": "a calculated one from the Alexandria database", "space_group": "C2/c", "cell": {"a": 7.065, "b": 9.298, "c": 7.392, "beta": 117.73}, "sites": [["Bi", "4e", 0, 0.32, 0.25], ["Cu", "4e", 0, 0.6858, 0.25], ["Ir", "4a", 0, 0, 0], ["O", "4e", 0, 0.0716, 0.25], ["O", "8f", 0.0949, 0.2068, 0.5817], ["O", "8f", 0.2022, 0.4625, 0.8969]]}}, "values": {"formation_energy_eV_per_atom": -1.034, "energy_above_hull_meV_per_atom": 20, "band_gap_eV": 0.0, "states_at_fermi_level_per_eV_per_atom": 0.27, "unenhanced_sommerfeld_coefficient_mJ_per_K2_per_mol_of_atoms": 0.63, "density_g_per_cm3": 9.46, "volume_Å3_per_atom": 11.95, "magnetic_order": "antiferromagnetic", "kind_of_order_is_decided_in_this_method": false, "net_moment_μB_per_formula_unit": 0.0, "formation_energy_with_spin_orbit_eV_per_atom": null, "band_gap_with_spin_orbit_eV": null, "states_at_fermi_level_with_spin_orbit_per_eV_per_atom": null, "dimensions_of_bonding": 3, "is_polar": false, "nearest_neighbours_Å": {"Ir–O": 1.9, "Cu–O": 1.93, "Bi–O": 2.26}, "neighbours": {"Bi": "8 O at 2.26 to 2.66 Å [distorted BiO₈ cube]", "Cu": "5 O (4 at 1.93 to 1.98 and 1 at 2.61 Å) [1 more O at 2.87 Å]", "Ir1": "6 O (2 at 1.90, 2 at 1.94 and 2 at 1.96 Å) [IrO₆ octahedron, angles 82 to 98°]", "Ir2": "6 O (2 at 1.94, 2 at 1.99 and 2 at 2.01 Å) [IrO₆ octahedron, angles 79 to 101°]", "O1": "1 Ir at 1.96 Å, 2 Cu at 1.98 and 2.61 Å and 1 Bi at 2.32 Å", "O2": "2 Ir at 1.94 Å (129° apart) and 2 Bi at 2.49 and 2.52 Å", "O3": "1 Cu at 1.94 Å, 1 Ir at 2.01 Å (Cu–O–Ir 119°) and 2 Bi at 2.37 and 2.38 Å", "O4": "1 Ir at 1.90 Å, 1 Cu at 1.96 Å (Ir–O–Cu 131°) and 1 Bi at 2.54 Å", "O5": "1 Cu at 1.93 Å, 1 Ir at 1.99 Å (Cu–O–Ir 123°) and 2 Bi at 2.26 and 2.66 Å"}, "shortest_distances_of_other_pairs_Å": {"Cu–Cu": 3.05, "Bi–Cu": 3.39, "Cu–Ir": 3.41, "Bi–Ir": 3.49, "Ir–Ir": 3.51, "Bi–Bi": 3.57}, "lowest_mixture_of_other_formulas": [{"formula": "Bi3Ir3O11", "space_group": "Pn-3", "share_of_atoms": 0.425, "formation_energy_eV_per_atom": -1.198, "structure_is_from": "the Materials Project"}, {"formula": "CuIr2O6", "space_group": "P4_2/mnm", "share_of_atoms": 0.225, "formation_energy_eV_per_atom": -0.901, "structure_is_by_analogy": true}, {"formula": "CuO", "space_group": "C2/c", "share_of_atoms": 0.2, "formation_energy_eV_per_atom": -0.813, "structure_is_from": "the Materials Project"}, {"formula": "BiO2", "space_group": "C2/c", "share_of_atoms": 0.15, "formation_energy_eV_per_atom": -1.199, "structure_is_from": "the Materials Project"}], "energy_above_that_mixture_meV_per_atom": 20}, "notes_on_the_results": {"notes": ["The crystal's relaxation began in space group C2/c with 16 atoms in the primitive cell, and didn't keep that symmetry.", "Through its 8 O, Bi shares edges with 3 Bi, 3 Cu and 5 Ir, and a corner with 1 Cu. Through its 5 O, Cu shares edges with 3 Bi and 1 Cu, and corners with 1 Bi and 5 Ir. Through its 6 O, Ir1 shares edges with 4 Bi, and corners with 6 Cu and 2 Ir (Ir–O–Ir 129°). Through its 6 O, Ir2 shares edges with 6 Bi, and corners with 4 Cu and 2 Ir (Ir–O–Ir 129°).", "Started from a learned potential's guess instead, DFT relaxes the crystal into another form, which isn't clearly lower.", "The magnetic order is undecided, since the lowest states are too close to rank with confidence.", "Occupations of the d shells' natural orbitals, out of 1 for each spin, with U = 3 eV on Cu: Cu, majority 1.00, 0.99 × 2, 0.98 × 2 and minority 1.00, 0.99 × 2, 0.98, 0.40.", "The electrons with a U may settle in several states, and this is the lowest that a search found in this cell. The orbitals with a U have less symmetry than the starting structure, and the atoms were free to follow.", "The crystal comes out as a metal with its U, which suits insulators: a U favours moments, and an order of charges or orbitals that would open a gap can be missed."]}, "run_times": {"relaxation_and_ground_state": ["The learned potential PET-MAD, first guess at the structure, which DFT may not use (16 atoms): 13 s on 4 vCPUs (AMD EPYC).", "r²SCAN+U single point, 8 runs (16 atoms): from 18 s (45 k-points, spin-polarised) to 43 s (48 k-points, spin-polarised) on 4 vCPUs (AMD EPYC), summing to 3.7 min.", "r²SCAN+U single point, 114 runs: from 9 s (16 atoms, 160 k-points, light settings) to 1.8 min (16 atoms, 504 k-points, spin-polarised) on 16 vCPUs, summing to 55 min.", "r²SCAN+U search for the lowest filling of the orbitals, 8 runs (spin-polarised, light settings): from 20 s to 10 min (both of those: 16 atoms, 18 k-points) on 4 vCPUs (AMD EPYC), summing to 18 min.", "r²SCAN+U relaxation, 38 runs (spin-polarised): from 12 s (16 atoms, 80 k-points, 2 steps) to 4.1 min (32 atoms, 108 k-points, 13 steps) on 16 vCPUs (AMD EPYC), summing to 64 min.", "r²SCAN+U single point, 7 runs (spin-polarised): from 47 s (32 atoms, 32 k-points) to 4.6 min (32 atoms, 80 k-points, light settings) on 16 vCPUs (AMD EPYC), summing to 20 min.", "r²SCAN+U single point (32 atoms, 84 k-points, spin-polarised, light settings): 5.0 min on 32 vCPUs (AMD EPYC).", "r²SCAN+U single point with band energies (32 atoms, 224 k-points, bands at 354 k-points, spin-polarised): 3.1 min on 16 vCPUs (AMD EPYC).", "r²SCAN+U single point with density of states (32 atoms, 60 k-points, 480-point k-mesh for the density of states, spin-polarised): 65 s on 16 vCPUs (AMD EPYC).", "r²SCAN+U+SOC single point with density of states (32 atoms, 60 k-points, 480-point k-mesh for the density of states): 37 min on 16 vCPUs (AMD EPYC).", "Together these used 52 vCPU-hours."]}}